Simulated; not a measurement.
{"formula": "Ba2HgTe2F2", "space_group": "P-4m2", "property": "refractive index and optical absorption", "method": {"name": "r²SCAN+rVV10 by independent particles, moved to HSE06's gap, without excitons, local fields, phonons or spin–orbit coupling", "program": "dft", "known_error": "In our tests on 54 crystals with direct gaps over 1.2 eV, it missed the refractive index measured below the gap by 3% on average, while Abbe numbers were about a quarter too high, and absorption near the edge was often only half the measured."}, "notes": ["If p, d or f levels of Hg and Te form a band edge, spin–orbit coupling mixes them, which can shrink the spread between polarisations.", "The onsets share the error of HSE06's gap. In our tests on 150 semiconductors to which it gave 1 to 4 eV, HSE06 missed the measured gap by 0.3 eV on average, and was up to about 1 eV too narrow in ionic ones.", "The remaining notes are on the crystal's structure and ground state.", "The gap in r²SCAN+rVV10 is typically 20 to 30% too narrow, by our tests.", "With spin–orbit coupling a gap in r²SCAN+rVV10 is usually too narrow, so it needn't be nearer the real one than the gap without."], "caution": "Some of these results are doubtful; see the notes after them.", "structure": {"cell": {"a": 4.534, "c": 9.459}, "sites": [["Ba", "2g", 0, 0.5, 0.3528], ["Hg", "1a", 0, 0, 0], ["Te", "2g", 0, 0.5, 0.8179], ["F", "1c", 0.5, 0.5, 0.5], ["F", "1d", 0, 0, 0.5]], "relaxed_in": "r²SCAN+rVV10", "starting_structure": "a calculated one from the Open Quantum Materials Database"}, "values": {"refractive_index_at_long_wavelengths": 2.46, "electronic_permittivity": 6.07, "refractive_index_at_589_nm": 2.79, "refractive_index_at_589_nm_by_polarisation": {"across c": 2.86, "along c": 2.64}, "birefringence_at_long_wavelengths": 0.1, "birefringence_at_589_nm": 0.223, "abbe_number": null, "onset_of_direct_absorption_at_1_per_μm_eV": 1.98, "onset_above_band_gap_eV": 0.06, "onset_of_direct_absorption_at_10_per_μm_eV": 2.75, "direct_absorption_at_589_nm_per_μm": 1.7, "efficiency_of_an_ideal_solar_cell_0.5_μm_thick_by_direct_absorption_percent": 21.6}, "ground_state": {"method": "r²SCAN+rVV10", "program": "dft", "energy_above_hull_meV_per_atom": 0, "magnetic_order": "none"}, "notes_on_the_results": {"notes": ["Every transition is moved up by 0.44 eV, which makes the least direct gap 1.92 eV, as in HSE06. That is also its band gap.", "The transition across r²SCAN+rVV10's least direct gap, at Γ, is allowed: its Kane energy 2|p|²/m is 1.71 eV, as a mean over polarisations (2.6 across c and 0.00 along c). That is summed over the 2 transitions within about 0.03 eV of the lowest.", "Some polarisation reaches 1 per μm at 1.95 eV, and at 2.50 eV all of them do, a spread of 0.55 eV. By axis, it is first reached at 1.95 eV across c and 2.50 eV along c.", "Up to 9 eV, the mean ε₂, smoothed by 0.1 eV, has peaks of 9.3 at 3.5 eV and 10 at 5.3 eV.", "Light of 589 nm lies above the direct gap, so the index there is the real part of a complex one, which we haven't tested and which can change fast with the wavelength. The mean index rises by 0.2404 from 656 to 486 nm, for an Abbe number of 7.4, which doesn't count, since the crystal absorbs at or near those wavelengths.", "Sunlight (AM1.5G) offers 16.5 mA/cm² above the band gap of 1.92 eV, of which a film 500 nm thick on a mirror, with no reflection at its front, absorbs 14.5. With only the radiative loss of a perfect absorber with that gap, a film's efficiency would be 21.6%.", "Spin–orbit coupling, which is left out, narrows the least direct gap by 0.26 eV, and may move the onsets by as much. The absorption at 589 nm could then be much stronger."]}, "run_times": {"this_property": ["HSE06 single point with band energies (7 atoms, 72 k-points, bands at 3 k-points): 22 s on 16 vCPUs (Intel Xeon).", "r²SCAN+rVV10 single point with independent-particle optics (7 atoms, 100 k-points, 50-point k-mesh for the optics, 89 bands, k·p interpolation between the k-points): 56 s on 4 vCPUs (Intel Xeon).", "r²SCAN+rVV10 single point with independent-particle optics (7 atoms, 100 k-points, 1 k-point for the optics, 22 empty bands): 31 s on 4 vCPUs (Intel Xeon).", "Together these used 12 vCPU-minutes."]}}